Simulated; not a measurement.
{"formula": "LaPd2Al3", "space_group": "P6/mmm", "property": "orbital make-up of the electronic states", "method": {"name": "r²SCAN, with Löwdin's projections of the states", "program": "our DFT code", "known_error": "In our tests on 61 crystals, our DFT code and VASP agreed within 0.05 eV on a centre and 1 point on a share nine times in ten, but another choice of orbitals often changes a share by 10 to 60% of itself, and typically moves a centre by 0.1 eV, or by 0.3 for an early metal's d and 0.7 for a metal's p."}, "notes": ["Our DFT code projects the states on free atoms' orbitals, made orthogonal by Löwdin's method, and our own script averages over energy, so counts and shares are approximate.", "A shell's centre is the mean energy of the middle 80% of its filled states, over all its element's atoms, and its marks are the means around their 10% and 90% points. Its count includes its share of the bonds, so a formally empty shell has one too.", "Energies are from the Fermi level, and states are counted down to −12 eV, or −17 for La 5d and Al 3p. A shell may have gaps between its marks, so its centre is a mean and needn't be a level. Weight in a distant band can pull a mark far out, and the centre too.", "Densities of states are of both spins, and are converged to about 5%, except beside narrow peaks and in dips. Those at the Fermi level are averaged over about 0.1 eV, so beside a steep edge they take in its tail.", "The rest of the states lies in shells that aren't named, such as most elements' outer s, or in no orbital, as between the atoms. Most metals' empty p shells aren't projected on, so their neighbours' counts and shares take in part of that weight.", "The d shell of La is wide enough to take in part of the neighbours' states, so its weight in the filled states and at the Fermi level can be too high.", "The f shell of La is empty in the free atom, so its count is mixed in from other states, and its weight in the filled states and at the Fermi level depends much on the projection."], "caution": "The crystal's structure or ground state is in some doubt; see the notes after the results.", "structure": {"cell": {"a": 5.499, "c": 4.258}, "sites": [["La", "1a", 0, 0, 0], ["Pd", "2c", "1/3", "2/3", 0], ["Al", "3g", 0.5, 0, 0.5]], "relaxed_in": "r²SCAN", "starting_structure": "a measured one from the Crystallography Open Database"}, "values": {"filled_shells": {"La 5d": {"electrons_per_atom": 2.2, "centre_eV": -2.18, "lower_mark_eV": -5.8, "upper_mark_eV": -0.3}, "La 4f": {"electrons_per_atom": 0.1, "centre_eV": -2.01, "lower_mark_eV": -4.6, "upper_mark_eV": -0.2}, "Pd 4d": {"electrons_per_atom": 9.3, "centre_eV": -3.51, "lower_mark_eV": -4.8, "upper_mark_eV": -2.0}, "Al 3p": {"electrons_per_atom": 2.2, "centre_eV": -3.11, "lower_mark_eV": -7.3, "upper_mark_eV": -0.4}}, "states_at_the_fermi_level_per_eV_per_atom": 0.42, "mean_states_per_eV_per_atom_in_ranges_from_the_fermi_level": {"−1.5 to 0 eV": 0.56, "−0.3 to 0 eV": 0.5, "0 to 0.3 eV": 0.39, "0 to 1.5 eV": 0.3}, "shares_at_the_fermi_level_percent": {"Al 3p": 47, "La 5d": 25, "Pd 4d": 15, "La 4f": 3, "the rest": 10}, "states_at_the_fermi_level_per_eV_per_atom_of_its_element": {"La 5d": 0.63, "La 4f": 0.077, "Pd 4d": 0.19, "Al 3p": 0.4}}, "ground_state": {"method": "r²SCAN", "program": "our DFT code", "energy_above_hull_meV_per_atom": 0, "magnetic_order": "none"}, "notes_on_the_results": {"notes": ["Within 1.5 eV of the Fermi level the density of states, per eV and atom and averaged over about 0.1 eV, is highest (0.73) at −0.50 eV. It stays above half of that from −1.53 to +0.28 eV. Within 1.5 eV of the Fermi level it is lowest (0.25) at +0.75 eV.", "The remaining notes are on the crystal's structure and ground state.", "Learned potentials relaxed some other structures of this formula and put them higher, and DFT didn't calculate them, so one may still be lower."]}, "run_times": {"this_property": ["Our DFT code, r²SCAN single point with density of states (6 atoms, 8×8×8 k-mesh, 3,136-point k-mesh for the density of states): 12 s on 4 vCPUs (AMD EPYC)."]}}